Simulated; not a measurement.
{"material": "amorphous Hf₉₂Al₈ oxide", "nominal_atomic_percent": {"Al": 2.7, "Hf": 31.08, "O": 66.22}, "how_its_cells_were_made": "The learned potential PET-MAD-S 1.6 cooled 6 melts of about 100 atoms (starting temperature 4100 to 4500 K) at 91 to 99 K/ps, with its pressure corrected to DFT's, to 45% of their starting temperature, and then to 300 K in a few ps. VASP, in r²SCAN+rVV10 without spin, then relaxed each glass's atoms and volume at 0 K. Springs kept the hot anions from pairing. So fast a quench leaves more disorder than a real glass has, and the composition may really crystallise or unmix.", "cell": "Number 5 of 6. One cell's values scatter about the glass's.", "atoms_in_the_cell": {"Al": 4, "Hf": 30, "O": 66}, "structure": {"method": "A learned potential's quench, last relaxed in r²SCAN+rVV10 by our DFT code.", "cubic_cell_side_angstrom": 10.667, "positions_angstrom": {"Al": [[4.12, 10.48, 2.95], [2.25, 8.11, 1.67], [3.88, 2.78, 10.19], [4.96, 3.86, 7.87]], "Hf": [[7.15, 7.47, 10.04], [0.43, 2.48, 6.6], [10.22, 6.11, 0.13], [4.61, 5.34, 2.38], [0.73, 5.63, 7.3], [7.99, 6.47, 2.67], [6.87, 4.15, 10.54], [10.64, 2.9, 9.94], [2.59, 8.27, 5.14], [6.6, 9.9, 7.23], [4.59, 7.04, 8.05], [10.1, 0.01, 1.87], [7.55, 4.45, 5.47], [7.19, 9.46, 1.96], [8.76, 7.72, 5.89], [7.93, 2.33, 7.8], [9.61, 3.34, 2.78], [4.46, 9.63, 10.17], [5.72, 7.81, 4.87], [6.13, 2.13, 3.22], [1.56, 8.19, 9.03], [2.02, 2.62, 3.2], [3.49, 1.02, 6.06], [2.11, 0.51, 0.45], [3.44, 4.62, 5.46], [0.54, 10.0, 6.61], [9.16, 10.46, 9.37], [8.46, 0.36, 4.98], [0.26, 6.41, 4.03], [2.87, 5.57, 10.32]], "O": [[3.61, 7.68, 9.78], [7.24, 6.37, 4.92], [3.51, 9.45, 1.4], [10.6, 6.8, 8.8], [5.82, 0.19, 2.35], [1.27, 7.35, 0.31], [0.11, 9.57, 8.6], [6.93, 9.52, 5.08], [5.61, 3.03, 9.39], [9.72, 3.74, 0.91], [8.13, 1.91, 3.52], [2.05, 8.63, 7.18], [1.03, 4.79, 10.47], [7.17, 1.15, 6.24], [4.16, 2.91, 6.54], [3.94, 4.13, 0.79], [4.65, 5.36, 6.88], [2.44, 6.31, 8.31], [3.38, 6.57, 1.49], [5.81, 5.95, 9.39], [1.98, 2.41, 10.46], [5.61, 8.74, 8.72], [0.59, 4.2, 3.57], [4.46, 6.18, 4.23], [0.2, 1.71, 2.6], [8.5, 10.43, 0.65], [0.23, 8.23, 5.54], [7.4, 0.5, 8.66], [6.76, 3.93, 7.27], [9.77, 5.91, 6.01], [9.2, 7.53, 3.94], [8.47, 4.68, 3.6], [8.28, 8.68, 9.04], [0.03, 3.92, 8.19], [10.34, 0.87, 5.44], [1.91, 6.19, 5.46], [9.85, 1.52, 8.21], [9.03, 3.14, 6.13], [1.0, 9.62, 1.55], [10.64, 0.89, 10.67], [1.96, 2.21, 5.01], [3.49, 3.95, 3.47], [2.89, 1.05, 2.29], [8.98, 9.68, 6.56], [8.31, 5.71, 10.21], [4.13, 0.99, 10.46], [8.34, 3.04, 9.67], [6.45, 5.59, 1.53], [1.73, 4.05, 6.5], [4.78, 10.66, 7.13], [8.35, 7.77, 1.08], [1.67, 7.63, 3.29], [4.5, 1.14, 4.24], [4.16, 9.0, 3.96], [8.81, 10.01, 3.21], [1.69, 1.05, 7.28], [6.54, 7.87, 2.98], [6.05, 3.73, 4.43], [2.17, 10.21, 5.21], [6.03, 8.79, 0.48], [6.85, 7.79, 6.83], [6.4, 3.01, 1.51], [10.1, 6.1, 2.14], [3.49, 4.09, 8.99], [4.26, 7.91, 6.28], [2.47, 9.9, 9.67]]}}, "density": {"method": "The volume that VASP's r²SCAN+rVV10 gave after the learned potential's quench.", "known_error": "It was 4% from the measured density (root mean square) in 45 oxide glasses and dense films.", "g_per_cm3": 8.92}, "thermal_conductivity": {"method": "Calculated by the harmonic theory of Allen and Feldman, in r²SCAN+rVV10 without spin, by our plane-wave PAW DFT code. That relaxed the cell's atoms again at its volume, to 0.003 eV/Å, and found its force constants by perturbation theory, at 500 eV and Γ. They were interpolated to 4×4×4 wavevectors, with the long-ranged forces of the Born charges. A mode's diffusivity sums its couplings to the others by the heat flux, and we gave that sum's delta function a Gaussian's standard deviation of 1.2 meV, which is four spacings of the lower half of the modes. The modes have Bose–Einstein statistics, and the structure is frozen at every temperature. Anharmonicity, the long free paths of sound waves, any electrons' heat and a film's interfaces are left out.", "known_error": "It usually reads low, and it failed its check on films. For about 55 bulk oxide glasses at room temperature, it gave a median 0.8 of the measured value, and 0.65 to 1.1 for eight in ten. About a quarter of those were measured as diffusivities, which we multiplied by our own heat capacities. For 19 oxide and nitride films the median was 0.8 too, but that range was 0.5 to 1.6, and it predicted the changes between one laboratory's films no better than assuming none. In–Zn and In–Ga–Zn oxides read 0.45 to 0.75, and no oxide of Hf or Zr could be checked. Other temperatures are nearly unchecked, and the cold values can be much lower still, as Si₃N₄'s was at 100 K.", "at_300_k_w_per_m_k": 0.837, "along_x_y_and_z_at_300_k_w_per_m_k": [0.862, 0.876, 0.772], "by_temperature_w_per_m_k": {"100 K": 0.405, "150 K": 0.557, "200 K": 0.678, "250 K": 0.769, "300 K": 0.837, "400 K": 0.923, "500 K": 0.971, "600 K": 1.0}}, "dielectric_response": {"method": "Perturbation theory in r²SCAN+rVV10 by our DFT code, on a shifted 2×2×2 mesh, with the ions' part from the harmonic modes at Γ. One soft mode can dominate that part in a cell.", "known_error": "These weren't themselves checked against measurements. In 356 oxide cells both constants were a median 2% above those of a method in VASP, whose static constant erred by about 25% against measured oxides. That one was 1.6 to 1.8 times too high for five of nine films with much La or Zr, and only 0.4 to 0.6 of the four highest measured constants, those of Nb₂O₅, SrTa₂O₆, LaLuO₃ and a bismuth borate.", "electronic_dielectric_constant": 4.25, "static_dielectric_constant": 18.0, "mean_born_charges_e": {"Al": 3.26, "Hf": 4.9, "O": -2.43}}, "run_times": ["r²SCAN+rVV10 relaxation, perturbation theory with a field and Allen–Feldman sums in our DFT code (100 atoms): 787 s on 16 vCPUs (AMD EPYC)."]}